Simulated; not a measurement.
{"formula": "ZrInGa2", "space_group": "P4/mmm", "property": "optical response and colour of a metal", "method": {"name": "r²SCAN", "program": "dft", "known_error": "In our tests on 21 metals, its reflectance near 633 nm missed the measured one by 4 percentage points in the median, but by 19 to 28 in copper, TiN and AuAl₂, and in an earlier test by 38 in VN."}, "notes": ["The spectrum is that of independent particles, without local fields or spin–orbit coupling. The free electrons' damping isn't calculated, but taken as 0.1 eV. The transitions between bands are smeared by 0.1 eV, and their lifetimes, which would smooth peaks and dips, are left out.", "A reflectance is a flat surface's at normal incidence, and the colour is that of its mirror reflection in daylight. They and ε are means over polarisations. The film is free-standing and has that mean ε, and the sunlight is AM1.5G. The sphere is far smaller than the wavelength, and a value for a range is a mean over photon energy.", "The lowest plasmon is taken as the first energy at which ε₁ rises through zero with an ε₂ under 2, or under 5 if that zero is sharp. The strongest peak of energy loss can lie far higher. Over 8 eV ε₁ often grazes zero, so the plasmon can be many eV wide, and another zero could have counted. Its energy hasn't been tested against measurement."], "values": {"unscreened_plasma_energy_of_free_electrons_eV": 6.76, "least_unscreened_plasma_energy_over_polarisations_eV": 6.51, "polarisation_of_plasmon_and_onset": "none, as they are those of the mean ε", "lowest_plasmon_eV": 14.22, "interband_onset_eV": null, "reflectance_percent": {"450 nm": 60, "550 nm": 60, "633 nm": 60, "650 nm": 61}, "permittivity_at_633_nm": {"ε1": -5.5, "ε2": 20}, "interband_ε2": {"0.5 eV": 42, "0.75 eV": 37, "1 eV": 38, "1.25 eV": 30, "1.5 eV": 25, "2 eV": 20, "3 eV": 15, "5 eV": 13}, "plasmonic_quality_−ε1/ε2_at_633_nm": 0.27, "colour_CIELAB": {"L*": 81, "a*": -1, "b*": 0, "C*": 1}, "sunlight_absorbed_by_an_opaque_piece_percent": 33, "daylight_through_a_10_nm_film_percent": 20, "width_of_hyperbolic_range_eV": 0.0, "absorption_of_a_small_sphere_in_water_um2_per_um3": {"400 to 700 nm": 14, "700 to 1350 nm": 4.2}, "mean_interband_ε2_from_800_to_2500_nm": 34}, "structure": {"cell": {"a": 4.331, "c": 4.029}, "sites": [["Zr", "1a", 0, 0, 0], ["In", "1c", 0.5, 0.5, 0], ["Ga", "2e", 0, 0.5, 0.5]], "relaxed_in": "r²SCAN", "starting_structure": "a calculated one from the Alexandria database"}, "ground_state": {"method": "r²SCAN", "program": "dft", "energy_above_hull_meV_per_atom": 99, "magnetic_order": "none"}, "notes_on_the_results": {"notes": ["The free electrons' plasma energy is 6.76 eV (6.9 across c and 6.5 along c). With the transitions between bands, the lowest plasmon lies at 14.22 eV, where the mean ε₁ rises through zero and ε₂, with the free electrons' part, is 0.19.", "The mean ε₂ of the transitions between bands is already over 1 at 0.3 eV, the lowest energy that is looked at, so no onset is given. A clear window, in which it stays under 1 just above the plasmon, is looked for only where the plasmon lies under 5 eV.", "The absorption of a small sphere of it in water has no strong, clear peak between 0.5 and 5 eV, but rises to 41 μm² per μm³ by 5 eV. The sphere's plasmon needs ε₁ near −3.5 and a small ε₂.", "From 3.74 eV to 4.08 eV, ε₁ is negative for one polarisation and positive for another. But to count as hyperbolic it has to be larger in size than ε₂ in both, and no such range is 0.05 eV wide. Within that stretch it comes nearest at 3.88 eV, where ε is −4.2 + 14i across c and 0.41 + 12i along c."]}, "run_times": {"this_property": ["r²SCAN single point with independent-particle optics (4 atoms, 768 k-points, 384-point k-mesh for the optics, 54 bands, k·p interpolation between the k-points): 29 s on 4 vCPUs (AMD EPYC)."]}}